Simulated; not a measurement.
{"formula": "Ce4UO10", "space_group": "I4/m", "property": "plasma frequency and Fermi velocity", "method": {"name": "r²SCAN+U (U = 1 eV on Ce and 1 eV on uranium)", "program": "The DFT code and BoltzTraP2 26.3.1", "known_error": "In our tests on 28 metals, its plasma frequencies missed the measured ones by 13% in the median and were mostly too high, most of all in the magnets Fe and FeSn, at 1.7 and 2.6 times the measured."}, "notes": ["BoltzTraP2 interpolated the bands from 779 irreducible k-points. The sums over the Fermi surface are at 300 K, without spin–orbit coupling, averaged over magnetic domains. The plasma frequency is Drude's, unscreened. All electrons are taken to have one mean free path λ, which isn't calculated. Correlations that make electrons heavier are left out.", "In reality an actinide's 5f bands are much changed by spin–orbit coupling and by correlation, which are left out, so these figures are only a rough guide wherever those bands reach the Fermi level.", "These figures depend on the U, and this method can leave a real Mott insulator metallic.", "These are the figures of the magnetic order that is given, and can change much with that order.", "Where Ce's 4f states lie at the Fermi level, their correlation can make the real velocity and plasma frequency far lower.", "The remaining notes are on the crystal's structure and ground state.", "The ground state's moments on uranium are the spins alone, without the orbital moments that spin–orbit coupling brings. The real moments on uranium, and their order, may be quite different, or they may vanish.", "An order of f orbitals can distort a crystal far more here than it really does.", "r²SCAN+U can choose the wrong magnetic order, or give one to a crystal that really has none."], "caution": "Some of these results are doubtful; see the notes after them.", "structure": {"cell": {"a": 8.626, "c": 5.445}, "sites": [["Ce", "8h", 0.1989, 0.4005, 0], ["U", "2a", 0, 0, 0], ["O", "4d", 0, 0.5, 0.25], ["O", "16i", 0.0983, 0.1937, 0.2423]], "relaxed_in": "r²SCAN+U (U = 1 eV on Ce and 1 eV on uranium)", "starting_structure": "a calculated one from the Alexandria database"}, "values": {"plasma_frequency_eV": 0.42, "rms_fermi_velocity_1e5_m_per_s": 0.4, "resistivity_times_mean_free_path_1e-16_ohm_m2": 120, "lowest_plasma_frequency_eV": 0.41, "highest_plasma_frequency_eV": 0.45, "resistivity_times_mean_free_path_along_best_axis_1e-16_ohm_m2": 109, "resistivity_times_mean_free_path_along_worst_axis_1e-16_ohm_m2": 126, "spin_polarisation_of_current_percent": 100}, "ground_state": {"method": "r²SCAN+U", "program": "dft", "energy_above_hull_meV_per_atom": 7, "magnetic_order": "ferromagnetic"}, "notes_on_the_results": {"notes": ["The plasma frequency is 0.41 eV in the ab plane and 0.45 along c, with a root mean square of 0.42.", "The resistivity times λ is 126 × 10⁻¹⁶ Ω m² in the ab plane and 109 along c, with a harmonic mean of 120.", "The mean plasma frequency is 0.42 eV for the majority spin and 0.00 eV for the minority spin, which add in squares. In these sums the two spins have 0.56 and 0.00 states per eV and atom. With one relaxation time, the current's spin polarisation is 100%, in favour of the majority spin.", "A plasma frequency under 0.2 eV may be mostly the k-mesh's noise.", "The remaining notes are on the crystal's structure and ground state.", "An order of the f orbitals strains the crystal by up to 1.6% and shifts atoms by up to 0.06 Å, which is averaged out in the structure that is given.", "The ground state's Fermi level lies about 0.1 eV above a gap of about 0.8 eV, with 1 electron between them for every 15 atoms.", "The crystal comes out as a metal with its U, which suits insulators: a U favours moments, and an order of charges or orbitals that would open a gap can be missed."]}, "run_times": {"this_property": ["r²SCAN+U single point with band energies, 6 runs (15 atoms, 576 k-points, spin-polarised): from 3.1 min (bands at 106 k-points) to 5.0 min (bands at 390 k-points) on 16 vCPUs (Intel Xeon), summing to 25 min.", "BoltzTraP2, band interpolation and Boltzmann transport, 3 runs (15 atoms, 15 bands): from 6 s (106 irreducible k-points) to 7 s (779 irreducible k-points) on 4 vCPUs (AMD EPYC), summing to 19 s.", "Together these used 6.7 vCPU-hours."]}}